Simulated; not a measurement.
{"formula": "KPrTe2", "space_group": "R-3m", "property": "refractive index and optical absorption", "method": {"name": "r²SCAN+rVV10 by independent particles, moved to HSE06's gap, without excitons, local fields, phonons or spin–orbit coupling", "program": "our DFT code"}, "notes": ["If p, d or f levels of Te form a band edge, spin–orbit coupling mixes them, which can shrink the spread between polarisations. The 4f electrons of Pr are held in the core, so every transition from or to them is missing, and the real crystal can absorb light below these onsets.", "The onsets share the error of HSE06's gap. In our tests on six semiconductors with 4f electrons in the core, HSE06's gap was narrower than the measured one, mostly an edge of absorption, by 0.35 eV on average and by up to 0.6.", "Coordinates of k are in the reciprocal axes of the conventional cell.", "The remaining notes are on the crystal's structure and ground state.", "Pr is calculated as trivalent, with its 4f electrons held in the core, so their moment and levels are left out. Its PAW file is pslibrary's, regenerated with an added f projector that was set by agreement with VASP.", "The gap in r²SCAN+rVV10 is typically 20 to 30% too narrow, by our tests.", "With spin–orbit coupling a gap in r²SCAN+rVV10 is usually too narrow, so it needn't be nearer the real one than the gap without.", "The ground state's values with spin–orbit coupling are our DFT code's without it, plus the changes that VASP finds in r²SCAN, since our DFT code can't add it with our PAW files that hold 4f electrons in the core."], "caution": "Some of these results are doubtful; see the notes after them.", "values": {"refractive_index_at_long_wavelengths": 2.5, "electronic_permittivity": 6.25, "refractive_index_at_589_nm": 2.83, "refractive_index_at_589_nm_by_polarisation": {"across c": 2.94, "along c": 2.61}, "birefringence_at_long_wavelengths": 0.179, "birefringence_at_589_nm": 0.331, "abbe_number": null, "onset_of_direct_absorption_at_1_per_μm_eV": 2.66, "onset_above_band_gap_eV": 0.78, "onset_of_direct_absorption_at_10_per_μm_eV": 2.79, "direct_absorption_at_589_nm_per_μm": 0, "efficiency_of_an_ideal_solar_cell_0.5_μm_thick_by_direct_absorption_percent": 6.2}, "structure": {"cell": {"a": 4.615, "c": 24.342}, "sites": [["K", "3a", 0, 0, 0], ["Pr", "3b", 0, 0, 0.5], ["Te", "6c", 0, 0, 0.2401]], "relaxed_in": "r²SCAN+rVV10", "starting_structure": "a measured one from the Crystallography Open Database"}, "ground_state": {"method": "r²SCAN+rVV10", "program": "our DFT code", "energy_above_hull_meV_per_atom": 0, "magnetic_order_without_4f_moments": "none"}, "notes_on_the_results": {"notes": ["Every transition is moved up by 0.43 eV, which makes the least direct gap 2.66 eV, as in HSE06. The band gap in HSE06 is 1.87 eV, and without phonons nothing is absorbed between the two.", "The transition across r²SCAN+rVV10's least direct gap, at the zone-boundary point k = (0, 0.5, 1), is allowed: its Kane energy 2|p|²/m is 2.10 eV, as a mean over polarisations (3.2 across c and 0.00 along c). Another strong transition lies only 0.15 eV higher, and isn't counted.", "Some polarisation reaches 1 per μm at 2.66 eV, and at 2.78 eV all of them do, a spread of 0.12 eV. By axis, it is first reached at 2.66 eV across c and 2.78 eV along c.", "Up to 10 eV, the mean ε₂, smoothed, has peaks of 12 at 3.1 eV and 9.5 at 5.2 eV.", "The mean index rises by 0.4869 from 656 to 486 nm, for an Abbe number of 3.8, which doesn't count, since the crystal absorbs at or near those wavelengths.", "Sunlight (AM1.5G) offers 17.7 mA/cm² above the band gap of 1.87 eV, of which a film 500 nm thick on a mirror, with no reflection at its front, absorbs 4.4 by direct transitions. With only the radiative loss of a perfect absorber with that gap, a film's efficiency would be 6.2%. With so indirect a gap a real film also absorbs with a phonon's help, as silicon does, and could be far more efficient.", "Spin–orbit coupling, which is left out, narrows the least direct gap by an estimated 0.20 eV, and may move the onsets by as much.", "The remaining notes are on the crystal's structure and ground state.", "Learned potentials relaxed some other structures of this formula and put them higher, and DFT didn't calculate them, so one may still be lower.", "The ground state's band edges weren't searched for again with spin–orbit coupling, so its gap with that may be too wide."], "on_the_method": {"known_error": "We have no test with 4f electrons held in the core, and in our tests on 54 other crystals with direct gaps over 1.2 eV, it missed the refractive index measured below the gap by 3% on average."}}, "run_times": {"this_property": ["Our DFT code, HSE06 single point with band energies (4 atoms, 64 k-points, bands at 2 k-points): 26 s on 16 vCPUs (AMD EPYC).", "Our DFT code, r²SCAN+rVV10 single point with independent-particle optics, 2 runs (4 atoms, 108 k-points): 10 s (1 k-point for the optics, 15 empty bands) and 85 s (31 empty bands) on 4 vCPUs (AMD EPYC).", "Together these used 13 vCPU-minutes."]}}